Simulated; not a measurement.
{"formula": "ZrNb2Co9", "space_group": "R-3m", "property": "magnetocrystalline anisotropy and orbital moments", "method": {"name": "r²SCAN with spin–orbit coupling, in the projected form, by second variation, summed by tetrahedra, without the spins' canting", "program": "dft", "known_error": "On 20 ferromagnetic metals in our tests, given their measured structures and orders, it had the measured easy direction for 16 and the anisotropy constant within a factor of two for 10, but another order can reverse its sign. r²SCAN has no unique form for spins that can tilt. On 60 random magnets with small cells, in the DFT code but with smearing, older PAW data and coarser k-meshes, the spin–orbit part in its multicollinear form, which we trust less, differed from the projected form's by a median of 21%, and had the other sign for 6."}, "notes": ["The anisotropy field is 2K/M, the magnetic hardness is √(K/μ₀M²), and the bound on the energy product is for a coercivity as large as that field.", "The anisotropy is for 0 K, and includes the dipolar energy. We haven't tested the orbital moments against measurements.", "An element's sites are numbered as they come in the structure.", "The remaining notes are on the crystal's structure and ground state.", "r²SCAN puts the magnetic metals Cr, Fe and Co too low in energy beside many of their compounds, so one that has been made can seem unstable, most of all where that element is among its competing phases.", "r²SCAN can give a metal moments that are too large, or that the real one lacks, and can choose the wrong order."], "structure": {"cell": {"a": 4.771, "c": 23.472}, "sites": [["Zr", "3a", 0, 0, 0], ["Nb", "6c", 0, 0, 0.1437], ["Co", "3b", 0, 0, 0.5], ["Co", "6c", 0, 0, 0.3338], ["Co", "18h", 0.1655, 0.8345, 0.2491]], "relaxed_in": "r²SCAN", "starting_structure": "a calculated one from the Alexandria database"}, "values": {"anisotropy_constant_MJ_per_m3": 2.31, "anisotropy_energy_meV_per_magnetic_atom": 0.25, "easy_axis": "c", "direction_is_clear_of_the_k_point_error": true, "anisotropy_field_T": 5.7, "magnetic_hardness_parameter": 1.66, "bound_on_the_energy_product_kJ_per_m3": 210, "spin_magnetisation_T": 1.03, "orbital_moments_μB": {"spins along c": {"Zr": -0.028, "Nb": 0.009, "Co1": 0.103, "Co2": 0.101, "Co3": 0.086}, "spins along a": {"Zr": -0.03, "Nb": 0.008, "Co1": 0.087, "Co2": 0.078, "Co3": 0.083}}}, "ground_state": {"method": "r²SCAN", "program": "dft", "energy_above_hull_meV_per_atom": 47, "magnetic_order": "ferromagnetic"}, "notes_on_the_results": {"notes": ["Spin–orbit coupling is added to the collinear state by second variation. In r²SCAN the spin moments within atomic spheres are Zr −0.42, Nb 0.04, Co1 1.75, Co2 1.71, Co3 1.70 μB. The magnetic atoms are taken to be those of Co1, Co2 and Co3.", "The easy axis is c. Spins at right angles to it, along a, cost 0.247 meV per magnetic atom more, so K = 2.31 MJ/m³, to within about 0.06 from the k-points and how they are summed.", "In meV per magnetic atom, the energy along a less that along c is made of +0.251 from spin–orbit coupling in second variation with smearing, −0.012 from removing the smearing and +0.009 from the dipolar fields between the atoms (without a sample's shape). Half the change in each element's spin–orbit energy is Zr +0.012, Nb +0.019, Co +0.218. That splits what two elements cause together equally between them, and would add up to the first part if second order were exact.", "Orbital moments are means over a site's atoms, projected on orthogonalised (Löwdin) atomic orbitals, in second variation, and positive where parallel to the atom's spin.", "The dipolar part is summed over the spin density of the run without spin–orbit coupling. It leaves out each atom's field on itself, taking an atom to be all the points that lie nearest to it. With touching spheres as the atoms, it would be +0.010 meV per magnetic atom, in place of +0.009.", "In its projected form, r²SCAN sees the spin density only along the direction that is being tested, so a tilt of the spins away from that direction has no exchange field. Symmetry lets the spins cant when they lie along some of these directions. The projected form leaves out the energy of that canting, which can exceed the whole anisotropy, and reverse its sign.", "The finest k-mesh has 2,048 points. The directions' energies are summed on it by tetrahedra, which have no smearing but converge more slowly with the k-mesh. The density, the spin and orbital moments and the elements' shares have a Gaussian smearing of 0.1 eV. The PAW data and the cutoff, of 561 eV, are the defaults of the DFT code."]}, "run_times": {"this_property": ["r²SCAN single point (12 atoms, 256 k-points, spin-polarised): 36 s on 4 vCPUs (Intel Xeon).", "NumPy and SciPy, dipolar sum over the spin density: 6 s on 4 vCPUs (Intel Xeon).", "r²SCAN single point with force-theorem magnetic anisotropy, continued from the converged state (12 atoms, 256 k-points, 2,048-point k-mesh for the non-self-consistent bands, spin-polarised): 5.0 min on 4 vCPUs (Intel Xeon).", "Together these used 23 vCPU-minutes."]}}